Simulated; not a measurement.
{"material": "amorphous SiO₂/largely crystalline HfO₂ with an oxide layer of 75% Sr and 25% Mg", "family": "dipole layers between amorphous silica and largely crystalline hafnia", "design": {"dopant": "Mg", "codopant": "Sr", "share": 75}, "added_cations_1e14_per_cm2": {"Mg": 1.81, "Sr": 5.44}, "method": "Learned potentials made this structure. NEP89 quenched the two films, and PET-MAD relaxed them, and then, with every mass set to 25 u, melted the middle of the stack at 5000 K, held it at 3200 K for 4.5 ps, cooled it to 1400 K in 9 ps and then to 100 K, and relaxed it. r²SCAN at 500 eV (PAW, Γ point, dipole correction) then relaxed it for up to 12 steps, towards 0.12 eV/Å. Atoms tagged 0 stayed where the potentials put them, and those tagged 2 moved as one body. The undoped stacks' and crystalline oxides' values were calculated beforehand in the DFT code, with the same PAW files. A threshold shift is the vacuum step of a blank, which is the same stack with a layer of HfO₂, less this stack's.", "check_against_measurements": "This method missed its check: for six elements, differences between mean shifts were 0.32 V off, where 0.25 was allowed and predicting no change gives 0.44. That supports a large change's direction, and not its size. The other quantities are unchecked. Measured with Sr alone, in other stacks: the most negative of five caps of unknown dose (Kirsch et al., Applied Physics Letters, 2008), whose shifts were 0.25 to 0.6 V in size (Sivasubramani et al., VLSI Symposium 2007).", "limits": "There is no silicon channel, gate metal or fixed charge, and the layer was put at the interface by hand. The potentials have no explicit long-range electrostatics. PET-MAD's energies favour large dipoles more than r²SCAN's do, so it probably exaggerates differences between layers. The slab's free faces can set its gap. The melt's height is fixed by an assumed volume for each oxide, which the added thickness mostly repeats.", "note": "This is one small glass. Its step scatters from glass to glass by 0.6 to 1.2 V, depending on the layer, so only the mean of many is a prediction. A state's shares are as the DFT code divides it among the atoms, and another division would give other shares.", "zero_of_the_shifts": "The blank only adds HfO₂ to HfO₂, which should shift nothing, yet its vacuum step lies 0.26 ± 0.05 V from that of the stack with no layer, for an unknown cause. So the zero of these shifts is unsure by about that much, and those from the blank were mostly more negative than the measured ones.", "threshold_shift_of_all_cells_V": {"mean": -1.016, "standard_error": 0.078, "cells": 127, "mean_from_the_stack_with_no_layer": -0.744}, "r2SCAN": {"vacuum_step_hafnia_less_silica_eV": -1.785, "slab_gap_eV": 3.576, "highest_filled_state_shares": {"O": 0.95, "Si": 0.04, "Hf": 0.0, "Sr": 0.01, "Mg": 0.0}, "lowest_empty_state_shares": {"O": 0.39, "Si": 0.0, "Hf": 0.61, "Sr": 0.0, "Mg": 0.0}, "threshold_shift_V": 0.235, "largest_force_left_eV_per_angstrom": 0.104, "dopants": {"Mg": {"effective_coordination_number": 3.66, "oxygen_bond_angstrom": 1.983, "share_of_its_oxygens_on_Si": 0.62, "share_of_its_oxygens_on_Hf": 0.38}, "Sr": {"effective_coordination_number": 5.36, "oxygen_bond_angstrom": 2.535, "share_of_its_oxygens_on_Si": 0.68, "share_of_its_oxygens_on_Hf": 0.46}}, "Si_O_Si_bridges": 40, "oxygens_on_one_Si": 16, "O_O_bonds": 0}, "structure_from_the_learned_potentials": {"cell_angstrom": [10.5, 10.5, 29.0], "elements": "O O Si O O O O O O O Si O O O Si Si O O Si Si O O Si Si O O Si O Si Si O Si Si Si Si Si O Si Si O Si O Si O O O O O Si O O O O O O Si O O O O O O O Si O O Si O O O O O Hf O O Hf O O O O O Hf Hf Hf O Hf O O O O Hf O O O Hf O O Hf Hf O O O O O O O Hf O O O Hf Hf Hf O O O O O O O O Hf O O O Hf Hf Hf O Hf O Hf O O Hf O O O O Hf Hf Hf O O Sr Sr O Sr Mg O O O Sr Mg Sr O Sr O O O", "tags": "0101110100101101000010010111110001110000000001010000111101111101111110002112122122111122222122111122112112122111211221212211211212222112112212211111111111111111", "positions_angstrom": [[8.918, 8.432, 8.489], [3.302, 1.327, 11.781], [9.775, 1.052, 7.255], [8.059, 10.215, 10.23], [1.195, 9.867, 10.527], [5.719, 0.484, 11.228], [4.837, 8.443, 8.087], [1.983, 7.041, 10.616], [6.283, 1.078, 8.703], [0.777, 1.049, 6.668], [7.417, 7.661, 12.492], [5.702, 6.305, 5.658], [9.933, 8.079, 10.665], [5.002, 6.836, 10.099], [7.134, 6.383, 6.531], [10.334, 7.435, 13.766], [3.78, 4.45, 5.403], [2.109, 9.531, 5.543], [1.842, 8.138, 6.384], [5.511, 2.351, 8.057], [7.014, 8.922, 13.376], [2.535, 3.349, 7.357], [4.111, 5.93, 6.054], [7.842, 3.915, 10.498], [6.579, 3.515, 7.834], [0.362, 6.039, 14.284], [0.604, 0.99, 10.136], [3.992, 5.363, 11.792], [0.97, 8.291, 11.028], [8.582, 8.683, 10.025], [4.159, 5.885, 7.678], [8.142, 3.76, 7.556], [2.794, 3.078, 8.926], [5.124, 10.424, 16.911], [2.433, 5.461, 11.012], [7.243, 2.296, 15.147], [8.94, 2.442, 6.956], [2.239, 0.499, 6.241], [9.228, 8.556, 6.898], [8.087, 7.658, 6.129], [5.133, 6.892, 8.521], [8.111, 5.044, 6.531], [3.501, 2.99, 6.093], [4.367, 2.756, 9.126], [4.866, 2.257, 6.583], [0.193, 1.512, 11.588], [2.849, 6.98, 5.735], [8.668, 4.555, 11.642], [3.508, 9.333, 8.416], [3.264, 0.193, 7.522], [6.653, 6.576, 8.073], [2.259, 8.384, 7.953], [7.476, 7.848, 10.862], [8.058, 3.648, 14.631], [6.581, 10.474, 17.858], [4.126, 0.009, 11.363], [0.204, 7.961, 6.441], [2.518, 4.493, 9.715], [7.481, 2.308, 10.688], [6.252, 6.476, 12.541], [4.02, 9.604, 12.712], [3.84, 9.921, 17.799], [8.663, 4.085, 9.067], [6.929, 0.868, 10.199], [3.734, 9.773, 9.955], [1.598, 4.881, 12.203], [5.481, 5.84, 11.262], [1.808, 1.894, 9.447], [8.845, 7.187, 13.113], [9.102, 10.183, 6.646], [2.8, 1.732, 5.31], [9.939, 0.973, 8.875], [10.277, 8.02, 23.263], [5.044, 10.475, 20.155], [4.708, 1.262, 16.179], [6.776, 2.772, 23.266], [6.415, 1.496, 14.029], [1.529, 4.066, 23.637], [3.276, 1.297, 21.876], [8.275, 8.007, 19.346], [10.275, 9.272, 21.68], [3.276, 2.771, 23.263], [4.272, 3.212, 16.464], [10.061, 9.124, 19.476], [5.283, 8.039, 19.243], [7.125, 5.105, 15.826], [8.527, 1.626, 23.69], [3.276, 6.548, 21.878], [6.778, 6.547, 21.877], [8.525, 9.315, 23.638], [8.527, 5.435, 22.165], [0.049, 7.598, 18.202], [10.277, 6.55, 21.874], [1.525, 1.624, 23.688], [6.591, 4.039, 19.538], [8.188, 1.295, 16.032], [3.272, 4.892, 17.754], [10.363, 3.642, 19.545], [3.277, 8.021, 23.265], [5.026, 1.625, 23.689], [10.323, 2.144, 17.995], [8.25, 2.742, 19.297], [10.276, 1.298, 21.877], [1.52, 5.096, 19.95], [2.645, 7.467, 19.088], [5.027, 6.875, 23.69], [1.516, 1.027, 17.948], [6.776, 9.27, 21.681], [10.276, 4.022, 21.683], [8.524, 0.027, 19.968], [6.659, 9.34, 19.625], [1.624, 6.153, 18.048], [6.778, 8.02, 23.264], [8.593, 5.224, 20.037], [5.109, 2.929, 18.842], [5.022, 4.066, 23.638], [8.523, 4.067, 23.64], [4.952, 5.11, 20.12], [6.777, 1.298, 21.878], [6.364, 3.168, 16.276], [8.529, 6.874, 23.69], [5.026, 0.185, 22.165], [7.05, 5.157, 17.904], [1.559, 2.554, 19.834], [3.276, 4.021, 21.68], [3.285, 3.721, 19.483], [8.782, 6.331, 18.289], [1.525, 0.185, 22.162], [10.319, 4.981, 17.973], [5.026, 5.435, 22.165], [5.026, 9.315, 23.638], [8.525, 0.186, 22.164], [6.776, 4.02, 21.682], [10.267, 8.629, 14.867], [3.516, 9.107, 19.603], [1.524, 9.316, 23.636], [8.178, 6.768, 16.375], [2.182, 7.117, 16.376], [3.276, 9.27, 21.68], [10.276, 2.771, 23.266], [8.523, 1.195, 18.042], [1.526, 5.436, 22.165], [1.525, 6.875, 23.69], [2.842, 2.428, 17.687], [4.57, 7.172, 17.108], [8.066, 9.154, 15.609], [1.5, 10.118, 19.615], [2.77, 5.767, 14.23], [5.565, 10.085, 13.865], [9.758, 10.082, 17.769], [6.269, 4.556, 10.655], [5.315, 5.578, 15.496], [4.856, 2.888, 12.59], [0.947, 8.703, 16.385], [1.662, 0.169, 13.279], [0.936, 8.219, 12.685], [10.191, 3.827, 13.052], [1.53, 0.07, 16.275], [5.501, 9.31, 15.788], [3.532, 3.477, 14.717]]}, "structure_after_r2SCAN": {"cell_angstrom": [10.5, 10.5, 29.0], "elements": "O O Si O O O O O O O Si O O O Si Si O O Si Si O O Si Si O O Si O Si Si O Si Si Si Si Si O Si Si O Si O Si O O O O O Si O O O O O O Si O O O O O O O Si O O Si O O O O O Hf O O Hf O O O O O Hf Hf Hf O Hf O O O O Hf O O O Hf O O Hf Hf O O O O O O O Hf O O O Hf Hf Hf O O O O O O O O Hf O O O Hf Hf Hf O Hf O Hf O O Hf O O O O Hf Hf Hf O O Sr Sr O Sr Mg O O O Sr Mg Sr O Sr O O O", "tags": "0101110100101101000010010111110001110000000001010000111101111101111110002112122122111122222122111122112112122111211221212211211212222112112212211111111111111111", "positions_angstrom": [[8.918, 8.432, 8.489], [3.247, 1.304, 11.74], [9.775, 1.052, 7.255], [8.029, 10.204, 10.244], [1.177, 9.877, 10.51], [5.667, 0.478, 11.198], [4.837, 8.443, 8.087], [1.979, 7.07, 10.528], [6.283, 1.078, 8.703], [0.777, 1.049, 6.668], [7.408, 7.618, 12.407], [5.702, 6.305, 5.658], [9.913, 8.109, 10.677], [4.99, 6.848, 10.097], [7.134, 6.383, 6.531], [10.312, 7.381, 13.693], [3.78, 4.45, 5.403], [2.109, 9.531, 5.543], [1.842, 8.138, 6.384], [5.511, 2.351, 8.057], [6.996, 8.914, 13.229], [2.535, 3.349, 7.357], [4.111, 5.93, 6.054], [7.817, 3.917, 10.485], [6.579, 3.515, 7.834], [0.301, 5.984, 14.253], [0.6, 0.994, 10.13], [3.95, 5.37, 11.75], [0.962, 8.298, 10.998], [8.565, 8.681, 10.013], [4.159, 5.885, 7.678], [8.142, 3.76, 7.556], [2.794, 3.078, 8.926], [5.027, 10.384, 16.656], [2.405, 5.499, 10.939], [7.206, 2.259, 14.928], [8.94, 2.442, 6.956], [2.239, 0.499, 6.241], [9.228, 8.556, 6.898], [8.087, 7.658, 6.129], [5.133, 6.892, 8.521], [8.111, 5.044, 6.531], [3.501, 2.99, 6.093], [4.367, 2.756, 9.126], [4.866, 2.257, 6.583], [0.17, 1.513, 11.578], [2.849, 6.98, 5.735], [8.626, 4.561, 11.633], [3.508, 9.333, 8.416], [3.264, 0.193, 7.522], [6.653, 6.576, 8.073], [2.259, 8.384, 7.953], [7.459, 7.789, 10.783], [8.003, 3.616, 14.422], [6.477, 10.484, 17.602], [4.075, -0.009, 11.335], [0.204, 7.961, 6.441], [2.526, 4.51, 9.669], [7.449, 2.309, 10.686], [6.246, 6.436, 12.52], [3.962, 9.564, 12.656], [3.733, 9.868, 17.518], [8.663, 4.085, 9.067], [6.905, 0.863, 10.202], [3.695, 9.749, 9.947], [1.517, 4.934, 12.093], [5.453, 5.828, 11.239], [1.801, 1.908, 9.449], [8.825, 7.154, 13.038], [9.102, 10.183, 6.646], [2.8, 1.732, 5.31], [9.939, 0.973, 8.875], [10.16, 7.993, 22.98], [4.93, 10.456, 19.873], [4.617, 1.205, 15.89], [6.66, 2.746, 22.982], [6.378, 1.464, 13.819], [1.413, 4.039, 23.354], [3.16, 1.27, 21.592], [8.166, 8.013, 19.023], [10.158, 9.245, 21.396], [3.16, 2.744, 22.98], [4.191, 3.154, 16.213], [9.958, 9.105, 19.214], [5.186, 8.021, 18.986], [7.014, 5.062, 15.558], [8.41, 1.6, 23.406], [3.16, 6.521, 21.594], [6.661, 6.52, 21.594], [8.409, 9.289, 23.354], [8.41, 5.408, 21.881], [-0.042, 7.593, 17.948], [10.161, 6.523, 21.59], [1.409, 1.598, 23.404], [6.476, 4.025, 19.263], [8.162, 1.261, 15.795], [3.136, 4.849, 17.466], [10.239, 3.659, 19.259], [3.16, 7.994, 22.981], [4.91, 1.598, 23.406], [10.208, 2.189, 17.712], [8.144, 2.735, 19.052], [10.16, 1.272, 21.593], [1.402, 5.086, 19.669], [2.541, 7.432, 18.851], [4.911, 6.848, 23.406], [1.381, 1.037, 17.712], [6.659, 9.244, 21.397], [10.159, 3.995, 21.4], [8.413, 0.011, 19.695], [6.549, 9.332, 19.347], [1.53, 6.143, 17.771], [6.662, 7.993, 22.981], [8.492, 5.226, 19.752], [5.01, 2.906, 18.574], [4.906, 4.039, 23.354], [8.407, 4.04, 23.356], [4.835, 5.091, 19.832], [6.66, 1.271, 21.594], [6.304, 3.104, 16.053], [8.412, 6.848, 23.406], [4.91, 0.158, 21.881], [6.952, 5.131, 17.633], [1.426, 2.549, 19.564], [3.16, 3.994, 21.396], [3.168, 3.694, 19.203], [8.672, 6.323, 17.991], [1.409, 0.158, 21.879], [10.21, 4.987, 17.68], [4.91, 5.408, 21.882], [4.909, 9.288, 23.354], [8.409, 0.159, 21.881], [6.66, 3.993, 21.398], [10.221, 8.602, 14.759], [3.406, 9.082, 19.325], [1.408, 9.289, 23.352], [8.01, 6.757, 16.108], [2.159, 7.162, 16.163], [3.16, 9.243, 21.397], [10.16, 2.744, 22.982], [8.44, 1.196, 17.807], [1.409, 5.409, 21.882], [1.409, 6.848, 23.406], [2.772, 2.373, 17.466], [4.52, 7.12, 16.873], [8.024, 9.146, 15.418], [1.402, 10.111, 19.363], [2.704, 5.717, 14.102], [5.539, 10.069, 13.709], [9.746, 10.131, 17.544], [6.233, 4.546, 10.62], [5.165, 5.42, 15.292], [4.816, 2.878, 12.415], [0.946, 8.738, 16.206], [1.638, 0.182, 13.301], [0.954, 8.143, 12.647], [10.193, 3.751, 12.97], [1.464, 0.126, 16.01], [5.447, 9.238, 15.589], [3.39, 3.376, 14.498]]}, "run_times": ["melt and quench of 2 cells with the learned potential PET-MAD, 64 runs (160 atoms): 2,063 to 6,401 s each on 4 vCPUs (AMD EPYC, Intel Xeon).", "r²SCAN relaxation, 127 runs (160 atoms): 87 to 799 s each on 16 vCPUs (AMD EPYC, Intel Xeon).", "HSE06 single point, 4 runs (160 atoms): 402 to 529 s each on 16 vCPUs (AMD EPYC)."]}